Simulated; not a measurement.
{"material": "amorphous As₃₁Ge₂₄Se₃₇Te₈", "nominal_atomic_percent": {"As": 31.0, "Ge": 24.0, "Se": 37.0, "Te": 8.0}, "how_its_cells_were_made": "A learned potential (a NEP) cooled 6 melts of about 100 atoms (starting temperature 1200 K) at 0.7 K/ps, under 0.3 GPa, and another, PET-MAD, annealed them. VASP, in r²SCAN+rVV10 without spin, then relaxed each glass's atoms and volume at 0 K. The melts were cooled under a load, which was chosen to bring six trial glasses near their measured densities. So fast a quench leaves more disorder than a real glass has, and the composition may really crystallise or unmix.", "cell": "Number 5 of 6. One cell's values scatter about the glass's.", "atoms_in_the_cell": {"As": 30, "Ge": 23, "Se": 36, "Te": 8}, "structure": {"method": "A learned potential's quench, last relaxed in r²SCAN+rVV10 by our DFT code.", "cubic_cell_side_angstrom": 14.126, "positions_angstrom": {"As": [[9.66, 10.28, 0.75], [2.75, 11.78, 12.94], [2.8, 5.51, 6.08], [11.7, 8.86, 0.53], [4.13, 9.99, 11.82], [10.65, 11.79, 13.18], [2.59, 6.96, 4.03], [7.45, 3.56, 10.37], [4.2, 13.33, 3.58], [2.13, 12.95, 2.2], [13.89, 5.72, 12.81], [11.44, 5.25, 12.82], [13.37, 9.64, 7.6], [8.84, 12.32, 4.63], [4.98, 5.46, 8.79], [6.61, 3.7, 8.03], [3.43, 12.09, 5.59], [0.97, 9.33, 11.11], [3.37, 10.99, 1.07], [9.21, 8.19, 3.09], [5.9, 1.65, 10.76], [10.75, 5.03, 1.04], [2.71, 3.13, 11.43], [5.75, 5.21, 11.15], [11.35, 7.15, 2.28], [11.91, 13.33, 2.51], [4.36, 11.54, 9.88], [0.97, 3.83, 3.82], [5.14, 1.7, 8.42], [0.63, 4.31, 6.21]], "Ge": [[9.79, 4.73, 5.99], [3.28, 2.94, 3.53], [5.75, 11.92, 6.52], [2.77, 4.04, 9.12], [12.71, 1.88, 5.92], [6.37, 12.18, 13.43], [8.43, 5.72, 0.6], [1.38, 9.78, 3.78], [4.99, 4.31, 1.28], [9.37, 1.77, 5.6], [13.08, 8.56, 9.76], [12.44, 0.62, 12.84], [9.46, 7.63, 5.51], [2.17, 6.58, 1.59], [10.36, 11.42, 2.86], [9.45, 13.8, 13.97], [14.11, 0.62, 9.85], [1.44, 6.13, 9.23], [7.81, 0.16, 10.69], [10.39, 10.95, 6.04], [0.35, 3.36, 12.11], [10.77, 7.6, 12.74], [6.66, 0.05, 7.31]], "Se": [[3.52, 1.05, 4.97], [13.2, 6.19, 9.47], [3.59, 9.86, 4.67], [13.14, 13.0, 11.04], [9.85, 3.45, 4.0], [8.73, 13.87, 8.51], [4.05, 6.21, 0.17], [0.33, 7.74, 4.38], [7.01, 3.81, 0.13], [6.91, 10.89, 4.66], [11.0, 0.1, 5.52], [5.95, 9.87, 13.45], [2.29, 7.46, 7.4], [9.18, 1.34, 12.28], [7.83, 6.04, 6.19], [11.74, 9.96, 4.27], [4.38, 13.49, 13.4], [7.11, 1.24, 5.26], [10.51, 0.91, 1.58], [11.47, 6.38, 5.99], [10.91, 8.89, 10.72], [0.17, 5.39, 1.06], [5.7, 10.3, 8.3], [7.61, 12.05, 11.41], [9.87, 3.0, 7.6], [7.52, 6.56, 2.6], [0.52, 11.98, 3.73], [8.39, 7.34, 12.96], [12.98, 2.66, 10.35], [7.51, 13.21, 1.09], [1.75, 2.52, 7.43], [0.25, 1.78, 13.85], [2.33, 7.35, 11.07], [5.08, 4.54, 3.65], [9.19, 9.25, 7.18], [3.52, 2.43, 1.21]], "Te": [[6.7, 7.23, 9.88], [0.1, 0.0, 7.3], [12.93, 12.41, 0.26], [11.96, 11.74, 8.01], [13.9, 1.56, 3.51], [1.42, 9.19, 1.14], [2.47, 0.68, 10.64], [1.78, 10.69, 9.0]]}}, "density": {"method": "The volume that VASP's r²SCAN+rVV10 gave after the learned potential's quench.", "known_error": "It was about 4% under the measured density in 32 chalcogenide glasses and films.", "g_per_cm3": 4.58}, "thermal_conductivity": {"method": "Calculated by the harmonic theory of Allen and Feldman, in r²SCAN+rVV10 without spin, by our plane-wave PAW DFT code. That relaxed the cell's atoms again at its volume, to 0.003 eV/Å, and found its force constants by perturbation theory, at 300 eV and Γ. They were interpolated to 4×4×4 wavevectors, with the long-ranged forces of the Born charges. A mode's diffusivity sums its couplings to the others by the heat flux, and we gave that sum's delta function a Gaussian's standard deviation of 0.43 meV, which is four spacings of the lower half of the modes. The modes have Bose–Einstein statistics, and the structure is frozen at every temperature. Anharmonicity, the long free paths of sound waves, any electrons' heat and a film's interfaces are left out.", "known_error": "It usually reads low, and it failed its check on changes. For about 35 chalcogenide glasses and films at room temperature, it gave a median of about 0.75 of the measured value, and 0.6 to 1.15 for eight in ten. Most bulk selenides read about 0.7, as did Ge₂Sb₂Te₅, the best-measured film, while one laboratory's films and two Te-rich glasses mostly read high. It followed the changes among bulk Ge–Ga–Se glasses, but among like tellurides it did worse than assuming none. Other temperatures are unchecked, and many such glasses soften or crystallise below 600 K.", "at_300_k_w_per_m_k": 0.153, "along_x_y_and_z_at_300_k_w_per_m_k": [0.142, 0.157, 0.16], "by_temperature_w_per_m_k": {"100 K": 0.138, "150 K": 0.147, "200 K": 0.15, "250 K": 0.152, "300 K": 0.153, "400 K": 0.154, "500 K": 0.155, "600 K": 0.155}}, "dielectric_response": {"method": "Perturbation theory in r²SCAN+rVV10 by our DFT code, on one shifted k-point, with the ions' part from the harmonic modes at Γ. One soft mode can dominate that part in a cell.", "known_error": "These weren't checked against measurements, and defect levels in a quenched cell's gap can inflate them. In 99 chalcogenide cells the electronic constant was a median 6% above that of a method in VASP, and the static one 9%. In this cell, the program warned that the k-points may be too few for this response.", "electronic_dielectric_constant": 10.6, "static_dielectric_constant": 16.1, "mean_born_charges_e": {"As": 0.29, "Ge": 2.15, "Se": -1.5, "Te": -0.49}}, "run_times": ["r²SCAN+rVV10 relaxation, perturbation theory with a field and Allen–Feldman sums in our DFT code (97 atoms): 1,074 s on 16 vCPUs (AMD EPYC)."]}